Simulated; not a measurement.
{"formula": "Hf(HPO4)2·H2O", "space_group": "P2_1/c", "property": "lattice thermal conductivity", "of": {"temperature_K": 600}, "method": {"name": "the phonons' Boltzmann equation with three-phonon, four-phonon and isotope scattering, and wave-like tunnelling between branches, on forces from r²SCAN+rVV10", "program": "The DFT code, phono3py 4.13 and FourPhonon 1.3, with our own scripts for the force constants", "known_error": "In our tests near 300 K, some in PBEsol, crystals that were too anharmonic for this method or had imaginary modes came out at 0.3 to 4 times the measured value."}, "notes": ["The crystal is taken as perfectly ordered, and any mixing of its elements on one kind of site, as in a solid solution, would usually lower the conductivity, and greatly if their masses differ widely.", "Wavevectors q are in the reciprocal axes of the conventional cell.", "The values leave out spin–orbit coupling.", "The remaining notes are on the crystal's structure and ground state.", "The gap in r²SCAN+rVV10 is typically 20 to 30% too narrow, by our tests."], "caution": "Some of these results are doubtful; see the notes after them.", "structure": {"cell": {"a": 8.872, "b": 5.125, "c": 16.065, "beta": 111.76}, "sites": [["Hf", "4e", 0.2412, 0.2498, 0.4892], ["H", "4e", 0.16, 0.1012, 0.2437], ["H", "4e", 0.2073, 0.6189, 0.2508], ["H", "4e", 0.3251, 0.77, 0.3305], ["H", "4e", 0.4286, 0.7416, 0.7302], ["P", "4e", -0.0057, 0.7502, 0.3845], ["P", "4e", 0.4779, 0.757, 0.6074], ["O", "4e", 0.0476, 0.0296, 0.9112], ["O", "4e", 0.0933, 0.2416, 0.7207], ["O", "4e", 0.1243, 0.1554, 0.5737], ["O", "4e", 0.138, 0.5642, 0.9068], ["O", "4e", 0.2719, 0.722, 0.7658], ["O", "4e", 0.3336, 0.5785, 0.5622], ["O", "4e", 0.3704, 0.1668, 0.908], ["O", "4e", 0.437, 0.0377, 0.5737], ["O", "4e", 0.4769, 0.2459, 0.7893]], "relaxed_in": "r²SCAN+rVV10", "starting_structure": "a calculated one from the Materials Project"}, "values": {"conductivity_W_per_m_K": null}, "ground_state": {"method": "r²SCAN+rVV10", "program": "dft", "energy_above_hull_meV_per_atom": 0, "magnetic_order": "none"}, "notes_on_the_results": {"notes": ["The conductivity isn't settled, since the calculation gives its phonons a mean width of 50.1% of their frequencies, counting none as over 100%, which is too wide for the method, whose limit is 8%. That width may be the method's error, since the crystal has stiff bonds, with phonons up to 3727 cm⁻¹, and where such bonds swing, as in a molecular ion, this method can overstate four-phonon scattering. Without four-phonon scattering, whose calculated rates are unsure once they are so high, the mean width would be 6.5%. The fitted force constants give no imaginary phonon.", "The mesh of phonons is too coarse for it. Much of the heat would pass by tunnelling between modes, which this method overestimates in a crystal of weakly bound layers, chains or molecules. The solution itself came to 1.59 W/(m K), as a mean over directions. That and the figures below may be far off, and count as no values. In our tests, crystals that were too anharmonic mostly came out at 0.4 to 0.9 times their measured conductivities, but CuI at 4 times. The force constants were fitted to the forces in 70 randomly displaced supercells, with Born charges found by perturbation theory with r²SCAN.", "By direction, the solution came to 1.42 W/(m K) along a, 1.75 along b and 1.46 along c, and its principal values are 1.32, 1.71 and 1.75. The lowest lies 31° from a. The lowest isn't settled, since much of it is tunnelling between modes, which this method overestimates across weakly bound layers or chains.", "The heat capacity is 3.01 MJ/(m³ K). In displacements as large as classical thermal motion's, the cubic forces are 21% of the harmonic ones. The strongest bonds set that figure, which says little of a loosely held atom. Over all the modes, most of which carry little heat, the phonons' widths are on average 50.1% of their frequencies, and would be 6.5% without four-phonon scattering. Four-phonon collisions make 57% of the scattering of those that carry the heat.", "Half of the heat is carried by phonons below 44 cm⁻¹, and nine tenths below 88, in a spectrum that reaches 3727 and whose widest gap runs from 1642 to 3110. Half is carried by free paths of over 2.3 nm, in modes that hold 0.58% of the heat capacity. Half is carried by phonons that are faster than 2.3 km/s, and half by those that live longer than 0.94 ps. These medians follow whichever modes still carry the heat, so more scattering can raise them.", "By frequency, in steps of 20 cm⁻¹ from zero, the shares of the heat are 7, 37, 23, 20, 6, 1, 1, 0, 0 and 0%, with 5% above 200. By branch, counted from the lowest at each wavevector, the first 6 carry 18, 14, 19, 6, 7 and 6%, and the other 186 together 31%.", "These are the 8 modes with the largest shares of the heat on this mesh of 63 wavevectors, each with its number of equivalent wavevectors, its frequency, speed and lifetime, and their joint share: branch 3 at q = (0, 0, 1/3), ×2, 23 cm⁻¹, 3.0 km/s, 5.4 ps, 6.9%; branch 3 at q = (0, 1/7, 0), ×2, 38 cm⁻¹, 3.8 km/s, 2.0 ps, 5.3%; branch 1 at q = (0, 1/7, 0), ×2, 23 cm⁻¹, 2.4 km/s, 4.8 ps, 5.2%; branch 2 at q = (0, 1/7, 0), ×2, 33 cm⁻¹, 3.4 km/s, 2.2 ps, 4.7%; branch 1 at q = (0, 0, 1/3), ×2, 19 cm⁻¹, 2.5 km/s, 5.0 ps, 4.4%; branch 3 at q = (0, 1/7, 1/3), ×4, 36 cm⁻¹, 1.9 km/s, 3.3 ps, 3.5%; branch 1 at q = (0, 1/7, 1/3), ×4, 26 cm⁻¹, 2.0 km/s, 2.3 ps, 2.7%; branch 5 at q = (0, 1/7, 1/3), ×4, 46 cm⁻¹, 3.1 km/s, 0.86 ps, 2.5%. The modes nearest Γ also stand for the longer waves that the mesh misses, so their shares, and those of the lowest frequencies, depend on the mesh. The four-phonon rates are sampled at random, so the lifetime and share of a mode that is scattered mostly that way can be far off.", "It would be 24% higher without four-phonon scattering, the same with one isotope of each element, and the same by relaxation times, which treat every collision as resisting the flow. Tunnelling between modes gives 88% of it, or 1.4 W/(m K), which is left out of the shares of the heat above. In grains of 100 nm, whose walls scatter every phonon, it is 1.58 W/(m K), or 99% as much. That includes 1.4 W/(m K) of tunnelling, which was calculated again with the walls' scattering added to the modes' widths. Of the heat in those grains, tunnelling aside, half is carried below 45 cm⁻¹ and nine tenths below 93, and the lowest three branches carry 49%. Tunnelling isn't calculated again for the mean values without four-phonon scattering and with one isotope of each element, but is held at 1.4 W/(m K).", "By the fitted force constants, the lowest optical mode at Γ is 40 cm⁻¹, moving the atoms mostly along b, with 51% of its kinetic energy on Hf, 33% on O and 16% on P; and the lowest mode of the waves that double the cell, at q = (0, 0, 1/2), is 27 cm⁻¹, moving the atoms mostly along b, with 48% of its kinetic energy on Hf, 36% on O and 16% on P. Under 40 cm⁻¹ the fit can be off by tens of cm⁻¹, and can hide a weak instability. A mode can be low because its atoms are heavy, so these shares needn't show which atom is held most loosely.", "At 600 K its phonons are strongly damped. Heat then also shifts their frequencies, which is left out, and can change the value by a third or more. The widths and the four-phonon share may be too high, and the conductivity too low, since the crystal has stiff bonds, with phonons up to 3727 cm⁻¹, and where such bonds swing, as in a molecular ion, this method can overstate four-phonon scattering. Hydrogen's zero-point motion is large, and its effect on the force constants is left out. In our test, r²SCAN gave LiH 1.5 times its measured conductivity, and NaH 3 times a pressed pellet's.", "A separate calculation of its harmonic spectrum, by frozen waves, found no imaginary mode at its own wavevectors."]}, "run_times": {"this_property": ["Drawing of randomly displaced supercells: 11 s on 4 vCPUs (AMD EPYC).", "r²SCAN+rVV10 single point, 74 runs: from 8 s (192 atoms, 2 k-points) to 2.4 min (192 atoms, 2×2×2 k-mesh) on 16 vCPUs, summing to 34 min.", "r²SCAN DFPT permittivity and Born charges with their ground state (64 atoms, 18 k-points, further k-points of its own for the field's response): 27 s on 16 vCPUs (AMD EPYC).", "phono3py and FourPhonon, phonon Boltzmann transport with three-phonon scattering and randomly sampled four-phonon processes, after a fit of force constants to given forces (64 atoms, 63 three-phonon q-points): 30 min on 32 vCPUs (AMD EPYC).", "Together these used 25 vCPU-hours."]}}